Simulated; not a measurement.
{"material": "Co(0001) on Sc₂Si₂O₇(111) (thortveitite structure)", "family": "metal films on oxides and halides", "design": {"metal": "Co(0001)", "substrate": "Sc2Si2O7(111)"}, "interface": "Co(0001) on Sc₂Si₂O₇(111) (thortveitite structure)", "metal_structure": "hcp", "model": "A clean film on a clean face, at 0 K. It is strained to a common cell with at least six of its atoms to a layer, and never to a smaller one or a multiple of that, even where the two lattices match, so it usually meets the face at many different sites. The work of adhesion is the work to part them, or twice the metal's surface energy if that is less. The contact angle follows from it by the Young–Dupré equation.", "method": "r²SCAN+rVV10 with PAW at 450 eV, in the DFT code. The learned potential PET-MAD searched for the face's reconstruction and the film's placing, and DFT relaxed the lowest that it found, with the ceramic's lower half held and the film's outer layers rigid. There is no dipole correction. Each material's crystal and surface energy, and an insulator's band edges, were calculated once beforehand, and aren't among this design's timed runs.", "check_against_measurements": {"summary": "The work of adhesion was compared with published wetting, mostly read at second hand (Harding 1970, Ogino 1973, Li 1992, Gladkikh 2015, and others). Nearly all is of liquid drops, whose works were divided by 0.78, the median ratio of the liquids' measured tensions to the calculated surface energies. On 46 pairs, changes were 0.73 J/m² off, against 0.84 for predicting none, but changes of substrate alone were no better than predicting none, and Fe, Co and Ni on silica came out about 1 J/m² too low. So the least change is supported only for a change of metal. A single contact angle, fitted to all pairs, does better, at 0.60. Pairs that reacted in the laboratory were left out, though some are allowed here, such as Ti on MgO. The angle was not scored, and the height and the barrier are unchecked. Three pairs that were found later, on Y₂O₃ and BaTiO₃, were missed by 0.4 to 0.6 J/m², and leave those figures nearly as they are. Only 16 of the listed crystals were compared, so the rest are unchecked, as are films of Sb, Bi and compounds.", "properties": {"work of adhesion": {"bar": "missed, with an error in a change of 0.73 J/m² where at most 0.45 was allowed, and 73% of signs right where 80% were needed", "least_change_taken_as_resolved": "0.8 J/m²"}}, "failed": {"a work of adhesion's change between two substrates": "an error in a change of 0.68 J/m², against a bar of 0.45 and 0.60 for predicting no change"}}, "warnings": ["The pair was screened for reactions by a potential with no spin, which can miss this metal's."], "work_of_adhesion_J_per_m2": 1.16, "work_to_part_J_per_m2": 1.16, "work_to_part_before_sides_relax_J_per_m2": 2.73, "work_to_part_by_PET_MAD_J_per_m2": 1.34, "given_back_as_sides_relax_J_per_m2": {"film": 0.21, "ceramic": 1.36}, "contact_angle_degrees": 123, "metal_surface_energy_J_per_m2": 2.55, "ceramic_surface_energy_mean_of_both_faces_J_per_m2": 1.45, "first_layer_above_highest_ceramic_atom_angstrom": 1.49, "first_layer_to_nearest_ceramic_atom": {"Co–O": {"least_angstrom": 1.91, "mean_angstrom": 2.4, "film_atoms": 15, "film_atoms_near_the_least": 7, "near_means_within_angstrom": 0.35}, "Co–Sc": {"least_angstrom": 2.59, "mean_angstrom": 3.31, "film_atoms": 15, "film_atoms_near_the_least": 3, "near_means_within_angstrom": 0.35}, "Co–Si": {"least_angstrom": 2.3, "mean_angstrom": 3.21, "film_atoms": 15, "film_atoms_near_the_least": 3, "near_means_within_angstrom": 0.35}}, "in_the_top_angstrom_of_a_cell_of_the_bare_face": "4 O, 1 Sc and 1 Si", "area_angstrom2": 80.3, "film_principal_strains": [0.0251, -0.0066], "angle_as_laid_between_film_shortest_in_plane_bond_and_face_shortest_repeat_degrees": 24.1, "k_mesh": [4, 3, 1], "electron_barrier_with_HSE06_edges_eV": 2.48, "ceramic_HSE06_gap_on_its_mesh_eV": 6.42, "barrier_range_over_the_middle_atoms_eV": 0.35, "barrier_definition": "The bulk's HSE06 conduction edge, lined up on the electrostatic potential at the slab's middle atoms, less the slab's r²SCAN+rVV10 Fermi level. The range is the span of those atoms' line-ups. That span is between single sites of a thin, relaxed slab, and isn't the mean's error. In 173 test designs the innermost atoms alone moved the mean by at most about 0.25 eV.", "bulk_HSE06_and_r2SCAN_edges_seconds_on_16_CPUs": 15, "crystals": ["Sc₂Si₂O₇ is indexed in C2/m, with a = 6.503 Å, b = 8.477 Å, c = 4.677 Å, β = 102.8°, as DFT relaxed it. It started from the Crystallography Open Database's entry 1528085, which PET-MAD relaxed first."], "structure_relaxed_by_PET_MAD": {"cell_angstrom": [[-0.755, 7.52, 0.0], [-10.684, 0.0, 0.0], [0.0, 0.0, 26.75]], "elements": ["O", "O", "O", "O", "Sc", "Sc", "Si", "Si", "O", "O", "O", "O", "O", "O", "Si", "Si", "Sc", "Sc", "O", "O", "O", "O", "O", "O", "O", "O", "Sc", "Sc", "Si", "Si", "O", "O", "O", "O", "O", "O", "Si", "Si", "Sc", "Sc", "O", "O", "O", "O", "O", "O", "O", "O", "Sc", "Sc", "Si", "Si", "O", "O", "O", "O", "O", "O", "Si", "Si", "Sc", "Sc", "O", "O", "O", "O", "Co", "Co", "Co", "Co", "Co", "Co", "Co", "Co", "Co", "Co", "Co", "Co", "Co", "Co", "Co", "Co", "Co", "Co", "Co", "Co", "Co", "Co", "Co", "Co", "Co", "Co", "Co", "Co", "Co", "Co", "Co", "Co", "Co", "Co", "Co", "Co", "Co", "Co", "Co", "Co", "Co", "Co", "Co", "Co", "Co", "Co", "Co", "Co", "Co", "Co", "Co", "Co", "Co", "Co", "Co", "Co", "Co", "Co", "Co", "Co"], "positions_angstrom": [[-4.269, 7.024, 5.5], [-9.61, 7.024, 5.5], [-5.11, 3.63, 5.749], [-10.452, 3.63, 5.749], [-3.671, 4.913, 6.073], [-9.013, 4.913, 6.073], [-2.373, 0.264, 6.412], [-7.715, 0.264, 6.412], [-2.225, 6.454, 6.745], [-7.567, 6.454, 6.745], [-1.096, 1.321, 6.229], [-6.438, 1.321, 6.229], [-2.317, 3.629, 6.473], [-7.658, 3.629, 6.473], [-0.884, 2.968, 6.692], [-6.226, 2.968, 6.692], [-5.749, 7.149, 7.118], [-11.091, 7.149, 7.118], [-3.381, 0.955, 7.489], [-8.723, 0.955, 7.489], [-4.65, 5.547, 7.778], [-9.992, 5.547, 7.778], [-5.74, 2.961, 8.274], [-0.398, 2.961, 8.274], [-0.147, 0.275, 9.023], [-5.489, 0.275, 9.023], [-4.093, 1.953, 9.075], [-9.435, 1.953, 9.075], [-4.029, 5.262, 9.255], [-9.371, 5.262, 9.255], [-3.136, 3.898, 9.331], [-8.478, 3.898, 9.331], [-3.083, 6.495, 9.672], [-8.424, 6.495, 9.672], [-2.275, 1.557, 10.152], [-7.59, 1.544, 10.122], [-1.375, 0.199, 10.068], [-6.698, 0.18, 10.09], [-1.329, 3.482, 10.218], [-6.677, 3.441, 10.129], [-5.31, 5.091, 10.246], [-10.6, 5.13, 10.345], [-5.057, 2.286, 10.959], [-10.375, 2.335, 10.944], [-1.577, 7.368, 11.542], [-6.874, 7.273, 11.563], [-1.794, 4.282, 12.105], [-7.084, 4.31, 12.016], [-5.614, 5.76, 12.158], [-10.912, 5.99, 12.239], [-4.927, 2.221, 12.579], [-9.968, 1.822, 12.431], [-3.869, 1.179, 13.216], [-9.121, 0.426, 12.391], [-4.414, 3.749, 13.001], [-9.034, 2.977, 13.132], [-3.685, 6.042, 12.588], [-9.018, 5.619, 13.219], [-2.983, 4.651, 13.183], [-8.038, 4.262, 13.351], [-2.019, 0.289, 13.238], [-7.309, 0.097, 13.239], [-0.532, 1.722, 13.464], [-6.363, 1.941, 13.301], [-1.404, 6.261, 13.919], [-6.272, 6.228, 14.104], [-6.485, 2.186, 15.262], [-8.78, 3.152, 15.345], [-0.115, 1.719, 15.374], [-2.263, 2.771, 15.45], [-4.465, 3.764, 15.329], [-6.818, 4.704, 15.219], [-9.058, 5.75, 15.316], [-0.296, 4.185, 15.508], [-2.44, 5.231, 15.24], [-4.775, 6.274, 15.391], [-6.997, 7.24, 15.531], [-8.508, 0.688, 15.548], [-0.548, 6.768, 15.48], [-2.822, 7.754, 15.722], [-4.154, 1.252, 15.292], [-5.095, 2.417, 17.239], [-7.307, 3.392, 17.207], [-9.329, 1.935, 17.338], [-0.857, 2.889, 17.34], [-3.094, 3.942, 17.267], [-5.347, 4.892, 17.283], [-7.576, 5.868, 17.333], [-9.51, 4.402, 17.3], [-1.102, 5.412, 17.36], [-3.38, 6.301, 17.331], [-5.506, 7.456, 17.337], [-7.055, 0.948, 17.314], [-9.777, 6.859, 17.325], [-1.274, 7.936, 17.379], [-2.89, 1.498, 17.358], [-6.488, 2.224, 19.246], [-8.725, 3.227, 19.246], [-0.027, 1.723, 19.246], [-2.265, 2.726, 19.246], [-4.502, 3.728, 19.246], [-6.74, 4.731, 19.246], [-8.977, 5.734, 19.246], [-0.279, 4.23, 19.246], [-2.516, 5.232, 19.246], [-4.754, 6.235, 19.246], [-6.992, 7.238, 19.246], [-8.474, 0.72, 19.246], [-0.531, 6.736, 19.246], [-2.768, 7.739, 19.246], [-4.25, 1.222, 19.246], [-5.08, 2.391, 21.25], [-7.318, 3.394, 21.25], [-9.303, 1.89, 21.25], [-0.857, 2.893, 21.25], [-3.094, 3.895, 21.25], [-5.332, 4.898, 21.25], [-7.569, 5.901, 21.25], [-9.555, 4.397, 21.25], [-1.109, 5.4, 21.25], [-3.346, 6.402, 21.25], [-5.584, 7.405, 21.25], [-7.066, 0.887, 21.25], [-9.807, 6.904, 21.25], [-1.36, 7.906, 21.25], [-2.843, 1.389, 21.25]]}, "structure_relaxed_by_DFT": {"cell_angstrom": [[-0.755, 7.52, 0.0], [-10.684, 0.0, 0.0], [0.0, 0.0, 26.75]], "elements": ["O", "O", "O", "O", "Sc", "Sc", "Si", "Si", "O", "O", "O", "O", "O", "O", "Si", "Si", "Sc", "Sc", "O", "O", "O", "O", "O", "O", "O", "O", "Sc", "Sc", "Si", "Si", "O", "O", "O", "O", "O", "O", "Si", "Si", "Sc", "Sc", "O", "O", "O", "O", "O", "O", "O", "O", "Sc", "Sc", "Si", "Si", "O", "O", "O", "O", "O", "O", "Si", "Si", "Sc", "Sc", "O", "O", "O", "O", "Co", "Co", "Co", "Co", "Co", "Co", "Co", "Co", "Co", "Co", "Co", "Co", "Co", "Co", "Co", "Co", "Co", "Co", "Co", "Co", "Co", "Co", "Co", "Co", "Co", "Co", "Co", "Co", "Co", "Co", "Co", "Co", "Co", "Co", "Co", "Co", "Co", "Co", "Co", "Co", "Co", "Co", "Co", "Co", "Co", "Co", "Co", "Co", "Co", "Co", "Co", "Co", "Co", "Co", "Co", "Co", "Co", "Co", "Co", "Co"], "positions_angstrom": [[-4.269, 7.024, 5.5], [-9.61, 7.024, 5.5], [-5.11, 3.63, 5.749], [-10.452, 3.63, 5.749], [-3.671, 4.913, 6.073], [-9.013, 4.913, 6.073], [-2.373, 0.264, 6.412], [-7.715, 0.264, 6.412], [-2.225, 6.454, 6.745], [-7.567, 6.454, 6.745], [-1.096, 1.321, 6.229], [-6.438, 1.321, 6.229], [-2.317, 3.629, 6.473], [-7.658, 3.629, 6.473], [-0.884, 2.968, 6.692], [-6.226, 2.968, 6.692], [-5.749, 7.149, 7.118], [-11.091, 7.149, 7.118], [-3.381, 0.955, 7.489], [-8.723, 0.955, 7.489], [-4.65, 5.547, 7.778], [-9.992, 5.547, 7.778], [-5.74, 2.961, 8.274], [-0.398, 2.961, 8.274], [-0.147, 0.275, 9.023], [-5.489, 0.275, 9.023], [-4.093, 1.953, 9.075], [-9.435, 1.953, 9.075], [-4.029, 5.262, 9.255], [-9.371, 5.262, 9.255], [-3.136, 3.898, 9.331], [-8.478, 3.898, 9.331], [-3.083, 6.495, 9.672], [-8.424, 6.495, 9.672], [-2.273, 1.563, 10.118], [-7.594, 1.54, 10.114], [-1.378, 0.204, 10.072], [-6.695, 0.181, 10.09], [-1.327, 3.485, 10.249], [-6.673, 3.448, 10.159], [-5.313, 5.094, 10.241], [-10.609, 5.126, 10.321], [-5.07, 2.263, 10.913], [-10.381, 2.31, 10.927], [-1.569, 7.384, 11.54], [-6.856, 7.255, 11.539], [-1.77, 4.28, 12.111], [-7.06, 4.288, 12.038], [-5.588, 5.736, 12.193], [-10.882, 6.013, 12.227], [-4.866, 2.214, 12.532], [-9.975, 1.832, 12.432], [-3.732, 1.224, 13.096], [-9.101, 0.449, 12.434], [-4.404, 3.769, 12.892], [-9.056, 3.002, 13.096], [-3.661, 6.056, 12.614], [-9.008, 5.632, 13.164], [-2.975, 4.644, 13.177], [-8.064, 4.268, 13.346], [-1.962, 0.264, 13.258], [-7.248, 0.067, 13.198], [-0.545, 1.73, 13.456], [-6.271, 1.878, 13.288], [-1.314, 6.223, 13.895], [-6.358, 6.336, 14.028], [-6.486, 2.208, 15.319], [-8.756, 3.192, 15.509], [-0.136, 1.717, 15.47], [-2.279, 2.784, 15.571], [-4.486, 3.781, 15.476], [-6.805, 4.75, 15.32], [-9.06, 5.75, 15.48], [-0.302, 4.223, 15.63], [-2.504, 5.268, 15.337], [-4.81, 6.263, 15.46], [-7.001, 7.259, 15.638], [-8.536, 0.732, 15.663], [-0.58, 6.785, 15.572], [-2.854, 7.704, 15.844], [-4.155, 1.265, 15.426], [-5.092, 2.428, 17.353], [-7.29, 3.425, 17.393], [-9.312, 1.957, 17.471], [-0.843, 2.922, 17.486], [-3.099, 3.954, 17.438], [-5.355, 4.924, 17.396], [-7.566, 5.91, 17.439], [-9.526, 4.438, 17.458], [-1.106, 5.446, 17.471], [-3.353, 6.343, 17.548], [-5.519, 7.468, 17.448], [-7.034, 0.955, 17.479], [-9.782, 6.908, 17.49], [-1.301, 7.974, 17.534], [-2.86, 1.485, 17.531], [-6.514, 2.236, 19.505], [-8.751, 3.239, 19.505], [-0.053, 1.735, 19.505], [-2.29, 2.737, 19.505], [-4.528, 3.74, 19.505], [-6.765, 4.743, 19.505], [-9.003, 5.745, 19.505], [-0.305, 4.241, 19.505], [-2.542, 5.244, 19.505], [-4.78, 6.247, 19.505], [-7.017, 7.249, 19.505], [-8.499, 0.732, 19.505], [-0.556, 6.748, 19.505], [-2.794, 7.751, 19.505], [-4.276, 1.233, 19.505], [-5.106, 2.403, 21.508], [-7.343, 3.406, 21.508], [-9.329, 1.902, 21.508], [-0.882, 2.904, 21.508], [-3.12, 3.907, 21.508], [-5.358, 4.91, 21.508], [-7.595, 5.912, 21.508], [-9.581, 4.408, 21.508], [-1.134, 5.411, 21.508], [-3.372, 6.414, 21.508], [-5.609, 7.416, 21.508], [-7.091, 0.899, 21.508], [-9.832, 6.915, 21.508], [-1.386, 7.918, 21.508], [-2.868, 1.4, 21.508]]}, "notes_on_the_results": {"warnings": ["The ceramic's top, from which the height is taken, is at its highest O, and 0.23 Å above the bare face's. Of the atoms in its outer 1 Å, 3 of 9 O have risen by 0.19 to 0.65 Å, 2 of 2 Si have risen by 0.30 to 0.47 Å and 3 of 9 O have sunk by 0.18 to 0.47 Å. The rest have kept their heights within 0.1 Å."]}, "run_times": ["search of a film's placings with PET-MAD (126 atoms): 186 s on 16 vCPUs (AMD EPYC).", "r²SCAN+rVV10 relaxation of a slab (126 atoms): 1,583 s on 60 vCPUs (Intel Xeon).", "r²SCAN+rVV10 relaxation of a slab, 5 runs (60 to 66 atoms): 98 to 2,157 s each on 16 vCPUs (AMD EPYC, Intel Xeon).", "r²SCAN+rVV10 levels of a slab (126 atoms): 161 s on 60 vCPUs (Intel Xeon)."]}